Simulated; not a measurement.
{"formula": "InGa3", "space_group": "Fm-3m", "property": "optical response and colour of a metal", "method": {"name": "r²SCAN", "program": "dft", "known_error": "In our tests on 21 metals, its reflectance near 633 nm missed the measured one by 4 percentage points in the median, but by 19 to 28 in copper, TiN and AuAl₂, and in an earlier test by 38 in VN."}, "notes": ["The spectrum is that of independent particles, without local fields or spin–orbit coupling. The free electrons' damping isn't calculated, but taken as 0.1 eV. The transitions between bands are smeared by 0.1 eV, and their lifetimes, which would smooth peaks and dips, are left out.", "A reflectance is a flat surface's at normal incidence, and the colour is that of its mirror reflection in daylight. They and ε are means over polarisations. The film is free-standing and has that mean ε, and the sunlight is AM1.5G. The sphere is far smaller than the wavelength, and a value for a range is a mean over photon energy.", "The lowest plasmon is taken as the first energy at which ε₁ rises through zero with an ε₂ under 2, or under 5 if that zero is sharp. The strongest peak of energy loss can lie far higher. Over 8 eV ε₁ often grazes zero, so the plasmon can be many eV wide, and another zero could have counted. Its energy hasn't been tested against measurement."], "values": {"unscreened_plasma_energy_of_free_electrons_eV": 10.82, "lowest_plasmon_eV": 12.71, "interband_onset_eV": null, "reflectance_percent": {"450 nm": 94, "550 nm": 94, "633 nm": 94, "650 nm": 94}, "permittivity_at_633_nm": {"ε1": -56, "ε2": 14}, "interband_ε2": {"0.5 eV": 128, "0.75 eV": 57, "1 eV": 79, "1.25 eV": 68, "1.5 eV": 32, "2 eV": 11, "3 eV": 3.0, "5 eV": 0.68}, "plasmonic_quality_−ε1/ε2_at_633_nm": 4.1, "colour_CIELAB": {"L*": 98, "a*": 0, "b*": 0, "C*": 0}, "sunlight_absorbed_by_an_opaque_piece_percent": 7, "daylight_through_a_10_nm_film_percent": 10, "absorption_of_a_small_sphere_in_water_um2_per_um3": {"400 to 700 nm": 1.7, "700 to 1350 nm": 0.57}, "mean_interband_ε2_from_800_to_2500_nm": 67}, "structure": {"cell": {"a": 6.88}, "sites": [["In", "4a", 0, 0, 0], ["Ga", "4b", 0.5, 0.5, 0.5], ["Ga", "8c", 0.25, 0.25, 0.25]], "relaxed_in": "r²SCAN", "starting_structure": "a calculated one from the Alexandria database"}, "ground_state": {"method": "r²SCAN", "program": "dft", "energy_above_hull_meV_per_atom": 166, "magnetic_order": "none"}, "notes_on_the_results": {"notes": ["With the transitions between bands, the lowest plasmon lies at 12.71 eV, where the mean ε₁ rises through zero and ε₂, with the free electrons' part, is 0.08.", "Up to 8 eV, the mean ε₂ of the transitions between bands has a local peak of 85 at 1.1 eV. It is already over 1 at 0.3 eV, the lowest energy that is looked at, so no onset is given. But it falls under 1 higher up. Counting only energies below 5 eV, it stays there longest from 4.43 eV, and that stretch lasts up to 21 eV, as far as is looked. A clear window, in which it stays under 1 just above the plasmon, is looked for only where the plasmon lies under 5 eV.", "The absorption of a small sphere of it in water has no strong, clear peak between 0.5 and 5 eV, but rises to 25 μm² per μm³ by 5 eV. The sphere's plasmon needs ε₁ near −3.5 and a small ε₂.", "The remaining notes are on the crystal's structure and ground state.", "Another structure of this formula, one from Alexandria in space group Cmcm, lies 90 meV per atom below the crystal."]}, "run_times": {"this_property": ["r²SCAN single point with independent-particle optics (4 atoms, 9×9×9 k-mesh, 53 bands, k·p interpolation between the k-points): 35 s on 4 vCPUs (Intel Xeon)."]}}